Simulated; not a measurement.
{"formula": "Ag4HgGe2S7", "space_group": "Cc", "property": "point defect", "of": {"defect": "Hg vacancy"}, "method": {"name": "r²SCAN supercell at one k-point, searched from several starting structures in PBEsol, corrected for its size, and set against HSE06's band edges", "program": "VASP 6.6.1, with our DFT code for the band edges and the permittivity, and pydefect 0.10.1 for the correction", "known_error": "This sort of defect wasn't checked systematically, but donors' levels deeper than 0.1 eV were 0.4 eV from measured ones on average, and anion vacancies' 0.6 eV; formation energies were 0.5 eV off for Schottky and Frenkel pairs, nearly all in halides, and a like calculation of neutral oxygen vacancies was 0.8 eV off."}, "notes": ["Charges from +4 to −2 were calculated, in a supercell of 84 atoms whose images lie 10.6 Å apart. There, at one mean-value k-point, away from Γ, VASP relaxed 46 defect structures with PBEsol, and then, with r²SCAN, the best at each charge that the defect held. A relaxation stops, often at its first step in the second functional, once it is predicted to gain under 4 meV more in the first or 8 meV in the second, and that gain is counted. One that runs out of steps may have up to 50 meV left. The size correction (after Kumagai and Oba) uses a static permittivity of 11.6 to 14.5 by axis.", "At a charge of 0 or above, the vacancy's holes can bond the anions around it in many ways. So further starting structures brought those anions together, or moved one towards the empty site. The most promising new structures, if any, were also relaxed in r²SCAN, and count where it finds them clearly lower. A still lower one isn't ruled out.", "Only the nearest neighbours are listed, so longer bonds may be left out.", "The remaining notes are on the crystal's structure and ground state.", "r²SCAN puts Cu's and Ag's filled d levels too high, so such a compound's gap is typically 0.6 to 1.1 eV too narrow, and can close."], "caution": "Some of these results are doubtful; see the notes after them.", "structure": {"cell": {"a": 17.621, "b": 6.818, "c": 10.585, "beta": 92.79}, "sites": [["Ag", "4a", 0, 0.1067, 0], ["Ag", "4a", 0.0644, 0.2815, 0.3645], ["Ag", "4a", 0.2144, 0.3136, 0.0716], ["Ag", "4a", 0.2775, 0.1711, 0.4555], ["Hg", "4a", 0.4293, 0.1648, 0.186], ["Ge", "4a", 0.1385, 0.179, 0.7119], ["Ge", "4a", 0.3487, 0.3291, 0.7844], ["S", "4a", 0.0495, 0.3299, 0.8215], ["S", "4a", 0.1074, 0.1254, 0.1683], ["S", "4a", 0.1638, 0.3384, 0.5404], ["S", "4a", 0.2439, 0.1703, 0.8556], ["S", "4a", 0.3147, 0.3594, 0.2522], ["S", "4a", 0.3902, 0.1855, 0.6122], ["S", "4a", 0.4342, 0.2882, 0.9418]], "relaxed_in": "r²SCAN", "starting_structure": "a calculated one from the Materials Project"}, "values": {"host_band_gap_eV": 1.62, "stable_charges": null, "transition_levels": [{"charges": "-1/-2", "above_valence_band_eV": null, "below_conduction_band_eV": null}], "formation_energy_with_fermi_level_at_valence_band_top_eV": {"+2": 0.75, "0": 1.53, "-1": null, "-2": 2.44}, "formation_energy_with_fermi_level_in_mid_gap_eV": 0.81, "growth_for_these_energies": {"favours_the_defect": "most", "chemical_potentials_from_elements_at_0_K_eV": {"Hg": -0.59}, "in_equilibrium_with": ["elemental S", "solid Ag₂HgGeS₄ from the Materials Project", "solid Ag₂GeS₃ from our own calculations"]}, "opposite_growth": {"chemical_potentials_from_elements_at_0_K_eV": {"Hg": 0.0}, "in_equilibrium_with": ["elemental Hg"], "adds_to_formation_energy_eV": 0.59}}, "ground_state": {"method": "r²SCAN", "program": "our DFT code", "energy_above_hull_meV_per_atom": 3, "magnetic_order": "none"}, "notes_on_the_results": {"notes": ["Aligned by the mean electrostatic potential, HSE06's valence-band top lies 0.49 eV below r²SCAN's, and its conduction-band bottom 0.21 eV above r²SCAN's, whose gap is 0.92 eV with the supercell's settings. These values leave out spin–orbit coupling, which hardly changes the ground state's gap. Unless it is said below, a deep level stays put while those edges move, so its depth changes by that edge's shift.", "The level (−1/−2) isn't settled: at a charge of −1, the search for a trapped hole found only one that has at most a quarter of its orbital on any one atom, and whose depth this method can't give. Such a carrier can still be a small polaron that one atom shares with its neighbours. By r²SCAN or r²SCAN+rVV10, with the self-interaction taken out, most that we examined had over two thirds of their orbital on seven atoms. Whatever that state's energy, the charges 0 and −2 cross 0.46 eV above the valence-band top and 1.17 eV below the conduction-band bottom.", "At a charge of −2, its 4 nearest S (at first 2.50 to 2.72 Å away) move by 0.1 to 0.3 Å inwards. At a charge of 0, one S atom nearby moves 1.2 Å, and then has 1 S at 2.08 Å and 1 Ge at 2.41 Å, while one other S atom moves 0.8 Å. At a charge of +2, one S atom nearby moves 2.5 Å, into the empty site, and then has 2 S at 2.03 to 2.15 Å.", "At a charge of +4 it or the atoms near it can rearrange, but the best such structure that was found misses being stable by 0.19 eV where it comes nearest: one S atom nearby moves 2.5 Å, into the empty site, and then has 2 S at 1.99 to 2.10 Å, while one other S atom moves 2.0 Å towards the site, and 4 atoms have between them formed 3 S–S bonds of 1.99 to 2.11 Å.", "These energies put the crystal 3 meV per atom above its competing phases of other formulas, which is within the functional's error, so it is taken as level with them, which narrows the chemical potentials' range or fixes them.", "The following capture's numbers are only for information, and aren't settled, since the energy of one of its two charges isn't. At a charge of +1 the defect can capture a hole from the valence-band top, which frees 0.82 eV. The atoms then rearrange, by 31.1 amu^½ Å in mass-weighted distance, and give 0.72 eV to phonons, so the emission peaks at 0.10 eV. An atom moves by 1.5 Å or more, so that distance is too long if a like site lies nearer. By the forces that set off that motion, the phonons' mean energy is 5 meV, and so the Huang–Rhys factor is 149. That makes the band 0.14 eV wide at half its height in the cold, and 0.45 eV at 300 K. The two states' parabolas cross 0.00 eV up, which is the classical barrier to capture without light. Any error in HSE06's gap passes into these energies. This capture is at the level (+2/+1), 0.82 eV above the valence-band top and 0.81 eV below the conduction-band bottom. That isn't among the levels above, since the state at a charge of +1 misses being stable by 0.43 eV where it comes nearest. In that state, with one unpaired electron and 37% of the atoms' spin on two S, one S atom nearby moves 1.5 Å, and then has 1 S at 2.03 Å and 1 Ag at 2.48 Å.", "These further numbers aren't settled. A state at a charge of −1 isn't counted, since a carrier might trap itself more deeply. If it is counted, then by r²SCAN's own states, at +4, +3, +2, +1, 0, −1 and −2, the metastable (−1/−2) lies 0.22 eV above the valence-band top. A carrier in a wide orbital is counted from its band edge there, and moves with it from r²SCAN to HSE06. The energy of a hole in a wide orbital depends on the cell. At its one k-point, the perfect crystal's highest filled level lies 0.16 eV below the valence-band top. At a charge of −1 the search for a trapped hole found one that is bound by 0.41 eV, but only 18% of it lies on its leading atom. The distortion that traps the hole costs 0.28 eV, so that its light would peak at 0.93 eV.", "With the Fermi level at the valence-band top, Ge on Hg's site and a distant vacancy of Ge together cost 0.7 eV less, so there this vacancy may turn into such a pair. Whether a charge more positive than −1 is stable isn't known, since that turns on an energy that this method can't give.", "These numbers aren't settled, and are only for information. The charges that came out stable are +2, 0 and −2. With the Fermi level at the valence-band top, the formation energy came out at 0.94 eV at a charge of +4, 1.36 eV at +3, 1.57 eV at +1 and 2.19 eV or less at −1. A bound isn't a run's energy, but that of the next charge with a weakly bound carrier added. Counted from the valence-band top, the runs put the level (+2/0) at 0.39 eV and the level (0/−2) at 0.46 eV.", "With the Fermi level less than 0.41 eV below the conduction-band bottom its energy is below zero, so it would form until it had pushed the Fermi level back."]}, "run_times": {"this_property": ["Our DFT code, HSE06 single point with band energies (28 atoms, 30 k-points, bands at 3 k-points): 9.1 min on 32 vCPUs (AMD EPYC).", "Our DFT code, r²SCAN single point with band energies (28 atoms, 30 k-points, bands at 4 k-points): 18 s on 16 vCPUs (AMD EPYC).", "Our DFT code, r²SCAN DFPT Γ-point phonons, permittivity and Born charges with their ground state (28 atoms, 45 k-points, 144-point k-mesh for the density and further k-points of its own for the field's response): 14 min on 16 vCPUs (AMD EPYC).", "Our DFT code, r²SCAN DFPT Γ-point phonons with their ground state (28 atoms, 162 k-points): 23 min on 16 vCPUs (AMD EPYC).", "pydefect, finite-size charge corrections, 49 runs: 2 to 3 s each on 4 vCPUs, summing to 1.9 min.", "Its runs, timed or not, include those on the perfect crystal, and any on an element, but not those behind its hull of competing phases."]}}